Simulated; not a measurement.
{"formula": "CaMn7O12", "space_group": "Im-3", "property": "Bader charges", "method": {"name": "r²SCAN+U (U = 1.7 eV on Mn), with Bader's analysis of the density", "program": "our DFT code", "known_error": "In our tests on over 100 crystals, our DFT code's and VASP's mean charges of an element differed by 0.01 e in the median, and by about 0.3 e at most, in perchlorates, where our DFT code's match a calculation with all the electrons."}, "notes": ["Sites are numbered by element in the order of the structure's list, and are given only where an element's atoms differ by 0.05 e or more.", "A Bader charge is not an oxidation state: in a salt it's usually smaller, and in an alloy it also counts how the atoms share the space.", "Our own script averages the atoms' charges, and gives any maximum of the density on a bond between two like atoms of a non-metal or metalloid to those atoms.", "Electrons between the atoms, as in an electride, count as an atom's unless the density has a maximum there.", "The remaining notes are on the crystal's structure and ground state.", "r²SCAN+U can choose the wrong magnetic order, or give one to a crystal that really has none."], "caution": "The crystal's structure or ground state is in some doubt; see the notes after the results.", "structure": {"cell": {"a": 7.388}, "sites": [["Ca", "2a", 0, 0, 0], ["Mn", "6b", 0, 0.5, 0.5], ["Mn", "8c", 0.25, 0.25, 0.25], ["O", "24g", 0, 0.1785, 0.3089]], "relaxed_in": "r²SCAN+U (U = 1.7 eV on Mn)", "starting_structure": "a measured one from the Crystallography Open Database"}, "values": {"mean_charges_e": {"Ca": 1.63, "Mn": 1.85, "O": -1.21}, "charges_of_unlike_sites_e": {"Mn1": 1.8, "Mn2": 1.88}, "mean_basin_volumes_Å3": {"Ca": 11.2, "Mn": 7.9, "O": 11.3}}, "ground_state": {"method": "r²SCAN+U", "program": "our DFT code", "energy_above_hull_meV_per_atom": 0, "magnetic_order": "ferromagnetic", "kind_of_order_is_decided_in_this_method": false}, "notes_on_the_results": {"notes": ["The remaining notes are on the crystal's structure and ground state.", "The crystal's relaxation began in space group R-3 with 20 atoms in the primitive cell, and ended within 0.03 Å of the higher symmetry of space group Im-3.", "The Mn ions lie on a symmetry axis and, by a rough count from the net moment, may have their d level partly filled, and no run started from a Jahn–Teller distortion that alternates from ion to ion. So r²SCAN+U could have missed a gap that needs such a distortion, or an order of the orbitals or charges.", "The ground state's Fermi level lies about 1.0 eV above a gap of about 0.5 eV, with 3 electrons between them for every 20 atoms.", "The crystal comes out as a metal with its U, which suits insulators: a U favours moments, and an order of charges or orbitals that would open a gap can be missed."]}, "run_times": {"this_property": ["Our DFT code, r²SCAN+U single point with Bader charges (20 atoms, 8×8×8 k-mesh, spin-polarised): 64 s on 16 vCPUs (AMD EPYC)."]}}